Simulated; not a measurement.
{"formula": "KEuIrH6", "space_group": "F-43m", "property": "relaxed structure and formation energy", "method": {"name": "r²SCAN", "program": "dft", "known_error": "On compounds other than oxides and halides in our tests, it missed measured formation enthalpies by 0.06 eV per atom and volumes by 1.6% on average. Its competing phases and elements may have used any of our builds. Put on one zero, their energies agreed within 0.13 meV per atom in nine of ten, but about one magnetic run in fifty ended in another state."}, "notes": ["A learned potential took the relaxation's first steps, and DFT finished it. No distortion of lower symmetry was looked for, except any that an order of spins or orbitals brings, so the crystal may be unstable against one.", "The values with spin–orbit coupling rest on a further run, with no atom moved and the spins started along c. All the others leave it out.", "The hull is built from a list of measured and predicted phases of these elements, in the same method. Most of those were relaxed by a learned potential and then loosely by DFT, which in a few left the potential's cell as it was.", "In our tests the cohesive energies of 22 transition metals missed by 0.4 eV per atom on average, and a compound carries its elements' errors in proportion.", "The formation energy leaves out zero-point energy, which matters with so much hydrogen.", "The formation energy is relative to bcc K, distorted bcc Eu (antiferromagnetic in r²SCAN), fcc Ir and H₂ molecules.", "Our list of phases has no other structure of this formula, so none was compared.", "r²SCAN can make the volume of a compound of divalent Eu 5% too small.", "Its two gaps alone don't show whether spin–orbit coupling has inverted the bands.", "With spin–orbit coupling a gap in r²SCAN is usually too narrow, unless the bands are inverted, so it needn't be nearer the real one than the gap without.", "r²SCAN can choose the wrong magnetic order, or give one to a crystal that really has none."], "values": {"formation_energy_eV_per_atom": -0.616, "energy_above_hull_meV_per_atom": 0, "cohesive_energy_eV_per_atom": 3.3, "band_gap_eV": 0.4, "gap_is_direct": true, "least_direct_gap_eV": 0.4, "density_g_per_cm3": 5.71, "volume_Å3_per_atom": 12.58, "magnetic_order": "ferromagnetic", "kind_of_order_is_decided_in_this_method": true, "net_moment_μB_per_formula_unit": 7.0, "formation_energy_with_spin_orbit_eV_per_atom": -0.614, "band_gap_with_spin_orbit_eV": 0.14, "dimensions_of_bonding": 3, "is_polar": false, "nearest_neighbours_Å": {"Ir–H": 1.68, "Eu–H": 2.73, "K–H": 2.73}, "neighbours": {"K": "12 H at 2.73 Å [KH₁₂ cuboctahedron]", "Eu": "12 H at 2.73 Å and 4 Ir at 3.33 Å [EuH₁₂ cuboctahedron]", "Ir": "6 H at 1.68 Å, 4 Eu at 3.33 Å and 4 K at 3.33 Å [IrH₆ octahedron]", "H": "1 Ir at 1.68 Å, 2 K at 2.73 Å and 2 Eu at 2.73 Å"}, "shortest_distances_of_other_pairs_Å": {"K–Eu": 3.84}, "lowest_mixture_of_other_formulas": [{"formula": "Eu3Ir2H12", "space_group": "P-3m1", "share_of_atoms": 0.63, "formation_energy_eV_per_atom": -0.655, "structure_is_by_analogy": true}, {"formula": "K3IrH6", "space_group": "Fm-3m", "share_of_atoms": 0.37, "formation_energy_eV_per_atom": -0.468, "structure_is_from": "OQMD"}], "energy_above_that_mixture_meV_per_atom": -30}, "structure": {"cell": {"a": 7.679}, "sites": [["K", "4a", 0, 0, 0], ["Eu", "4b", 0.5, 0.5, 0.5], ["Ir", "4c", 0.25, 0.25, 0.25], ["H", "24g", 0.0317, 0.25, 0.25]], "relaxed_in": "r²SCAN", "before_relaxation": {"source": "a calculated one, made by putting other elements into a structure from the Materials Project or the Crystallography Open Database and relaxing it with the learned potential PET-OMat", "space_group": "F-43m", "cell": {"a": 7.723}, "sites": [["K", "4a", 0, 0, 0], ["Eu", "4b", 0.5, 0.5, 0.5], ["Ir", "4c", 0.25, 0.25, 0.25], ["H", "24g", 0.0309, 0.25, 0.25]]}}, "notes_on_the_results": {"notes": ["Through its 12 H, Eu shares faces with 4 Ir, and corners with 12 Eu. Through its 6 H, Ir shares faces with 4 Eu. That count leaves out K.", "The relaxed crystal is itself among the listed phases, one built by analogy with a form of NaCaIrH₆.", "The band gap is direct, at X. Both edges of the gap belong to the majority spin. The valence bands are as high at W, to within 0.01 eV. r²SCAN puts europium's filled 4f states too high, so the real gap may be much wider than r²SCAN's."]}, "run_times": {"relaxation_and_ground_state": ["r²SCAN single point, 7 runs (spin-polarised): from 8 s (9 atoms, 5×5×5 k-mesh, light settings) to 22 s (9 atoms, 7×7×7 k-mesh) on 4 vCPUs (Intel Xeon), summing to 1.8 min.", "r²SCAN single point (18 atoms, 256 k-points, spin-polarised): 18 s on 16 vCPUs (Intel Xeon).", "r²SCAN relaxation (9 atoms, 6×6×6 k-mesh, spin-polarised, 5 steps): 22 s on 4 vCPUs (Intel Xeon).", "r²SCAN single point with band energies, 3 runs (9 atoms, spin-polarised): from 16 s (5×5×5 k-mesh, bands at 13 k-points) to 28 s (8×8×8 k-mesh, bands at 45 k-points) on 4 vCPUs (Intel Xeon), summing to 65 s.", "r²SCAN+SOC single point with band energies (9 atoms, 5×5×5 k-mesh, bands at 13 k-points): 28 s on 4 vCPUs (Intel Xeon).", "r²SCAN+SOC single point with band energies (9 atoms, 5×5×5 k-mesh, with a search for the band edges over many further k-points): 8 s on 16 vCPUs (Intel Xeon).", "Together these used 22 vCPU-minutes."]}}